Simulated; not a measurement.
{"formula": "MnSnSb", "space_group": "Fmmm", "property": "orbital make-up of the electronic states", "method": {"name": "r²SCAN, with Löwdin's projections of the states", "program": "our DFT code", "known_error": "In our tests on 61 crystals, our DFT code and VASP agreed within 0.05 eV on a centre and 1 point on a share nine times in ten, but another choice of orbitals often changes a share by 10 to 60% of itself, and typically moves a centre by 0.1 eV, or by 0.3 for an early metal's d and 0.7 for a metal's p."}, "notes": ["Our DFT code projects the states on free atoms' orbitals, made orthogonal by Löwdin's method, and our own script averages over energy, so counts and shares are approximate.", "A shell's centre is the mean energy of the middle 80% of its filled states, over all its element's atoms, and its marks are the means around their 10% and 90% points. Its count includes its share of the bonds, so a formally empty shell has one too.", "Energies are from the Fermi level, and states are counted down to −12 eV, or −17 for Sn 5s, Sn 5p, Sb 5s and Sb 5p. A shell may have gaps between its marks, so its centre is a mean and needn't be a level. Weight in a distant band can pull a mark far out, and the centre too.", "Densities of states are of both spins, and are converged to about 5%, except beside narrow peaks and in dips. Those at the Fermi level are averaged over about 0.1 eV, so beside a steep edge they take in its tail.", "The rest of the states lies in shells that aren't named, such as most elements' outer s, or in no orbital, as between the atoms. Most metals' empty p shells aren't projected on, so their neighbours' counts and shares take in part of that weight.", "These states are calculated without spin–orbit coupling, which would split Sb 5p and Sn 5p.", "The remaining notes are on the crystal's structure and ground state.", "r²SCAN puts grey tin, the reference for Sn, about 0.1 eV per atom too far below white tin, the metal (against the real difference in Mehl et al., arXiv:2010.07168). So a metal's formation energy can be about 0.1 eV too high for each Sn atom, as our fit to measured intermetallics also finds, with a wide scatter. That changes its energy above the hull only where elemental Sn is a competing phase.", "r²SCAN can give a metal moments that are too large, or that the real one lacks, and can choose the wrong order.", "r²SCAN's large moments on Mn made several metals' volumes over 5% too large in our tests."], "caution": "The crystal's structure or ground state is in some doubt; see the notes after the results.", "values": {"filled_shells": {"Mn 3d": {"electrons_per_atom": 5.7, "centre_eV": -2.99, "lower_mark_eV": -4.4, "upper_mark_eV": -1.0}, "Sn 5s": {"electrons_per_atom": 1.6, "centre_eV": -6.95, "lower_mark_eV": -9.7, "upper_mark_eV": -2.3}, "Sn 5p": {"electrons_per_atom": 2.7, "centre_eV": -3.22, "lower_mark_eV": -8.4, "upper_mark_eV": -0.6}, "Sb 5s": {"electrons_per_atom": 1.8, "centre_eV": -9.32, "lower_mark_eV": -11.6, "upper_mark_eV": -3.5}, "Sb 5p": {"electrons_per_atom": 3.4, "centre_eV": -3.4, "lower_mark_eV": -7.3, "upper_mark_eV": -0.7}}, "states_at_the_fermi_level_per_eV_per_atom": 0.49, "mean_states_per_eV_per_atom_in_ranges_from_the_fermi_level": {"−1.5 to 0 eV": 0.6, "−0.3 to 0 eV": 0.59, "0 to 0.3 eV": 0.42, "0 to 1.5 eV": 0.57}, "shares_at_the_fermi_level_percent": {"Mn 3d": 38, "Sn 5p": 25, "Sb 5p": 25, "Sn 5s": 3, "Sb 5s": 2, "the rest": 7}, "states_at_the_fermi_level_per_eV_per_atom_of_its_element": {"Mn 3d": 0.56, "Sn 5s": 0.048, "Sn 5p": 0.37, "Sb 5s": 0.035, "Sb 5p": 0.37}}, "structure": {"cell": {"a": 5.825, "b": 9.179, "c": 9.712}, "sites": [["Mn", "8f", 0.25, 0.25, 0.25], ["Sn", "8h", 0, 0.1649, 0], ["Sb", "8i", 0, 0, 0.3403]], "relaxed_in": "r²SCAN", "starting_structure": "a calculated one, made by putting other elements into a structure from the Materials Project or the Crystallography Open Database and relaxing it with the learned potential PET-OMat"}, "ground_state": {"method": "r²SCAN", "program": "our DFT code", "energy_above_hull_meV_per_atom": 175, "magnetic_order": "antiferromagnetic"}, "notes_on_the_results": {"notes": ["Within 1.5 eV of the Fermi level the density of states, per eV and atom and averaged over about 0.1 eV, is highest (0.82) at +1.45 eV. Within 1.5 eV of the Fermi level it is lowest (0.40) at +0.15 eV.", "The remaining notes are on the crystal's structure and ground state.", "Against the structure on which the magnetic orders were first compared, the lowest one's relaxation strains the crystal by up to 3.6%."]}, "run_times": {"this_property": ["Our DFT code, r²SCAN single point with density of states (6 atoms, 8×8×8 k-mesh, 15×15×15 k-mesh for the density of states, spin-polarised): 59 s on 16 vCPUs (AMD EPYC)."]}}